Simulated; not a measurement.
{"formula": "TlFeTiS3", "space_group": "P-1", "property": "relaxed structure and formation energy", "method": {"name": "r²SCAN", "program": "our DFT code", "known_error": "On compounds other than oxides and halides in our tests, it missed measured formation enthalpies by 0.06 eV per atom and volumes by 1.6% on average. Its competing phases and elements may have used any of our builds. Put on one zero, their energies agreed within 0.13 meV per atom in nine of ten, but about one magnetic run in fifty ended in another state."}, "notes": ["A learned potential took the relaxation's first steps, and DFT finished it. No distortion of lower symmetry was looked for, except any that an order of spins or orbitals brings, so the crystal may be unstable against one.", "The values with spin–orbit coupling rest on a further run, with no atom moved and the spins started along c. All the others leave it out. In our tests on six compounds, our DFT code and VASP differed by 0.01 eV per atom on average in the coupling's effect on the formation energy.", "The hull is built from a list of measured and predicted phases of these elements, in the same method. Most of those were relaxed by a learned potential and then loosely by DFT, which in a few left the potential's cell as it was.", "In our tests the cohesive energies of 22 transition metals missed by 0.4 eV per atom on average, and a compound carries its elements' errors in proportion.", "Without spin–orbit coupling, which lowers free atoms of Tl, Pb, Bi and Po, the cohesive energy is too high.", "A label such as Tl1 counts that element's sites, in the structure's order.", "Our list of phases has no other structure of this formula, so none was compared.", "Its gap is called direct or indirect in the zone of the magnetic cell, which is twice as large as the crystal's primitive cell and folds its bands.", "r²SCAN's large moments can open a gap in a chalcogenide or pnictide of Fe, Co or Ni that is really a metal, as FeSe is, though a real gap may also be over twice as wide.", "r²SCAN can choose the wrong magnetic order, or give one to a crystal that really has none."], "caution": "Some of these results are doubtful; see the notes after them.", "values": {"formation_energy_eV_per_atom": -1.013, "energy_above_hull_meV_per_atom": 0, "cohesive_energy_eV_per_atom": 4.4, "band_gap_eV": 0.33, "gap_is_direct": true, "least_direct_gap_eV": 0.33, "density_g_per_cm3": 5.28, "volume_Å3_per_atom": 21.19, "magnetic_order": "antiferromagnetic", "kind_of_order_is_decided_in_this_method": true, "net_moment_μB_per_formula_unit": 0.0, "formation_energy_with_spin_orbit_eV_per_atom": -0.986, "band_gap_with_spin_orbit_eV": 0.32, "dimensions_of_bonding": 3, "is_polar": false, "nearest_neighbours_Å": {"Fe–S": 2.26, "Ti–S": 2.4, "Tl–S": 3.08}, "neighbours": {"Tl1 and Tl2": "7 S at 3.08 to 3.50 Å and 2 Tl at 3.58 to 3.59 Å [more S from 3.96 Å]", "Fe1": "4 S at 2.28 to 2.39 Å, 2 Fe at 2.43 and 2.64 Å and 2 Ti at 2.80 and 3.14 Å [FeS₄ tetrahedron, angles 101 to 118°]", "Fe2": "4 S at 2.26 to 2.34 Å, 2 Fe at 2.64 and 2.84 Å and 2 Ti at 2.74 and 2.88 Å [FeS₄ tetrahedron, angles 103 to 115°]", "Ti1": "6 S at 2.45 to 2.54 Å, 2 Fe at 2.74 and 2.80 Å and 1 Ti at 3.48 Å [TiS₆ octahedron, angles 81 to 103°]", "Ti2": "6 S at 2.40 to 2.56 Å, 2 Fe at 2.88 and 3.14 Å and 1 Ti at 3.48 Å [TiS₆ octahedron, angles 84 to 97°]", "S1 and S6": "3 Fe at 2.29 to 2.39 Å, 1 Ti at 2.47 to 2.52 Å and 2 Tl at 3.32 to 3.50 Å", "S2 and S5": "1 Fe at 2.26 to 2.28 Å, 2 Ti at 2.45 to 2.56 Å and 3 Tl at 3.23 to 3.33 Å", "S3 and S4": "3 Ti at 2.40 to 2.54 Å and 2 Tl at 3.08 to 3.10 Å"}, "shortest_distances_of_other_pairs_Å": {"Tl–Fe": 3.82}, "lowest_mixture_of_other_formulas": [{"formula": "TlTi2S4", "space_group": "C2/m", "share_of_atoms": 0.583, "formation_energy_eV_per_atom": -1.369, "structure_is_from": "Alexandria"}, {"formula": "Tl2Fe3S4", "space_group": "Ibam", "share_of_atoms": 0.375, "formation_energy_eV_per_atom": -0.546, "structure_is_from": "the Materials Project"}, {"formula": "Fe", "share_of_atoms": 0.042}], "energy_above_that_mixture_meV_per_atom": -10}, "structure": {"cell": {"a": 7.167, "b": 8.33, "c": 9.956, "alpha": 67.71, "beta": 69.29, "gamma": 89.83}, "sites": [["Tl", "2i", 0.0011, 0.2463, 0.2456], ["Tl", "2i", 0.4953, 0.2348, 0.2584], ["Fe", "2i", 0.1623, 0.0749, 0.8963], ["Fe", "2i", 0.3065, 0.9122, 0.1142], ["Ti", "2i", 0.043, 0.3058, 0.6634], ["Ti", "2i", 0.4345, 0.6763, 0.352], ["S", "2i", 0.0985, 0.7657, 0.0518], ["S", "2i", 0.1895, 0.8812, 0.3665], ["S", "2i", 0.1906, 0.4679, 0.3664], ["S", "2i", 0.3065, 0.5288, 0.6391], ["S", "2i", 0.3087, 0.1195, 0.6389], ["S", "2i", 0.4046, 0.2096, 0.9431]], "relaxed_in": "r²SCAN", "before_relaxation": {"source": "a calculated one from the Open Quantum Materials Database", "space_group": "P2_1/m", "cell": {"a": 8.053, "b": 3.493, "c": 9.606, "beta": 113.52}, "sites": [["Tl", "2e", 0.0032, 0.25, 0.2778], ["Fe", "2e", 0.5353, 0.25, 0.6045], ["Ti", "2e", 0.4699, 0.25, 0.1616], ["S", "2e", 0.3342, 0.25, 0.8787], ["S", "2e", 0.6679, 0.25, 0.4329], ["S", "2e", 0.7443, 0.25, 0.8445]]}}, "notes_on_the_results": {"notes": ["The crystal's relaxation began in space group P2_1/m with 12 atoms in the primitive cell, and didn't keep that symmetry.", "Through its 7 S, each Tl shares faces with 2 Tl, edges with 2 Tl, 3 Fe and 4 Ti, and corners with 3 Fe and 6 Ti. Through its 4 S, each Fe shares edges with 3 Tl, 2 Fe and 2 Ti, and corners with 3 Tl, 2 Fe (Fe–S–Fe 95 to 109°) and 1 Ti. Through its 6 S, each Ti shares edges with 4 Tl, 2 Fe and 4 Ti, and corners with 6 Tl and 1 Fe.", "The formation energy is relative to hcp Tl, ferromagnetic bcc Fe, ω-Ti (lower in r²SCAN than its usual form) and orthorhombic S₈.", "Spin–orbit coupling changes the gap by at most a third, and on average narrows the direct gaps by under a third of the least one, so the bands are taken not to be inverted by it. Its band edges weren't searched for again with spin–orbit coupling, so its gap with that may be too wide."]}, "run_times": {"relaxation_and_ground_state": ["The learned potential PET-OMat, first guess at the structure, which DFT may not use (12 atoms): 12 s on 4 vCPUs (AMD EPYC).", "Our DFT code, r²SCAN single point, 2 runs (12 atoms): 22 s (40 k-points, spin-polarised) and 26 s (168 k-points, light settings) on 4 vCPUs (Intel Xeon).", "Our DFT code, r²SCAN single point, 25 runs (spin-polarised, light settings): from 10 s (12 atoms, 168 k-points) to 2.6 min (48 atoms, 60 k-points) on 16 vCPUs, summing to 16 min.", "Our DFT code, r²SCAN relaxation, 17 runs: from 20 s (12 atoms, 144 k-points, 11 steps) to 3.8 min (48 atoms, 3×3×3 k-mesh, spin-polarised, 10 steps) on 16 vCPUs (Intel Xeon), summing to 21 min.", "Our DFT code, r²SCAN single point, 6 runs (12 atoms, spin-polarised, light settings): from 21 s (192 k-points) to 50 s (240 k-points) on 16 vCPUs (Intel Xeon), summing to 3.3 min.", "Our DFT code, r²SCAN single point with band energies, 3 runs (48 atoms, spin-polarised): from 62 s (18 k-points, bands at 14 k-points) to 2.8 min (48 k-points, bands at 107 k-points) on 16 vCPUs, summing to 6.4 min.", "Our DFT code, r²SCAN+SOC single point with band energies (48 atoms, 18 k-points, bands at 14 k-points): 4.0 min on 16 vCPUs (Intel Xeon).", "Together these used 14 vCPU-hours."]}}